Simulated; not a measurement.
{"formula": "Zn2Fe2OTe3", "space_group": "P-4m2", "property": "dielectric response", "method": {"name": "r²SCAN finite displacements for the vibrations and the Born charges, by forces and Berry phases, and PBEsol+U (U = 3.5 eV on Fe) perturbation theory for the electronic permittivity, at 0 K, in its magnetic order and averaged over that order's domains", "program": "dft", "known_error": "In our tests on magnetic insulators, nearly all with a U, PBEsol's electronic permittivity on its own structures was typically 17% above the measured one (17 crystals, whose mean errors ran from 5 to 40%), and in CrN, where it stood in as it does here, both permittivities were about 35% above those of one measured film."}, "notes": ["The indices and the reflectance, at normal incidence, hold well below the gap and above the vibrations, and the polarisability is by Clausius and Mossotti's relation. A single permittivity is a mean over directions, and the single index and the reflectance follow from the mean electronic permittivity. The principal indices are listed lowest first, and the birefringence is their spread.", "Tensors have x along a and y in the plane of a and b, and a Born tensor is that of the atom at its site's listed position, with a row for each direction of the field. An element's sites are numbered in the structure's order.", "The listed frequencies are harmonic, at Γ and transverse, with each degenerate set given once. Stability away from Γ wasn't calculated.", "The static permittivity is for a cell that keeps its shape, so it leaves out any part from a piezoelectric strain.", "The values leave out spin–orbit coupling.", "The remaining notes are on the crystal's structure and ground state.", "r²SCAN can choose the wrong magnetic order, or give one to a crystal that really has none."], "caution": "Some of these results are doubtful; see the notes after them.", "values": {"static_permittivity": 18.5, "electronic_permittivity": 10.6, "ionic_permittivity": 7.93, "refractive_index": 3.25, "principal_refractive_indices": [3.243, 3.243, 3.271], "birefringence": 0.028, "reflectance_below_the_gap": 0.281, "electronic_polarisability_Å3_per_formula_unit": 33.3, "static_permittivity_tensor": [[20.5, 0, 0], [0, 20.5, 0], [0, 0, 14.5]], "electronic_permittivity_tensor": [[10.5, 0, 0], [0, 10.5, 0], [0, 0, 10.7]], "born_charges_e": [{"site": "Zn", "mean": 2.55, "tensor": [[2.24, 0, 0], [0, 2.38, 0], [0, 0, 3.02]]}, {"site": "Fe", "mean": 1.63, "tensor": [[1.97, 0, 0], [0, 1.82, 0], [0, 0, 1.1]]}, {"site": "O", "mean": -3.11, "tensor": [[-3.23, 0, 0], [0, -3.23, 0], [0, 0, -2.86]]}, {"site": "Te1", "mean": -1.55, "tensor": [[-1.81, 0, 0], [0, -1.81, 0], [0, 0, -1.03]]}, {"site": "Te2", "mean": -1.85, "tensor": [[-1.52, 0, 0], [0, -1.84, 0], [0, 0, -2.18]]}], "infrared_active_frequencies_cm-1": [32, 43, 73, 111, 170, 186, 194, 199, 235, 260, 324], "permittivity_that_each_adds": [2.34, 0.28, 0.9, 0.06, 0.43, 0.02, 0.17, 1.17, 0.27, 1.78, 0.51], "other_optical_frequencies_cm-1": [90, 176, 235], "highest_polar_longitudinal_frequency_cm-1": 349}, "structure": {"cell": {"a": 3.979, "c": 11.568}, "sites": [["Zn", "2g", 0, 0.5, 0.064], ["Fe", "2g", 0, 0.5, 0.6454], ["O", "1a", 0, 0, 0], ["Te", "1d", 0, 0, 0.5], ["Te", "2f", 0.5, 0.5, 0.21]], "relaxed_in": "r²SCAN", "starting_structure": "a calculated one, made by putting other elements into a structure from the Materials Project or the Crystallography Open Database and relaxing it with the learned potential PET-OMat"}, "ground_state": {"method": "r²SCAN", "program": "dft", "energy_above_hull_meV_per_atom": 330, "magnetic_order": "antiferromagnetic"}, "notes_on_the_results": {"notes": ["Perturbation theory here doesn't take r²SCAN with spin, so the electronic permittivity is PBEsol+U's, on the same structure. HSE06 gave no electronic permittivity. The response to a field didn't converge with the k-points of our usual mesh, and no finer one was run. So PBEsol stood in for HSE06, with a U of 3.5 eV on Fe. In our tests PBEsol+U's value was 8 to 34% above HSE06's in seven magnets, and 81% in one with a narrow gap, so it doesn't compare well with another crystal's in HSE06.", "Of the 7.93 that the ions add to the mean permittivity, 2.34 comes from the vibration at 32 cm⁻¹ (kinetic energy 49% Te, 38% Zn and 13% Fe), 1.78 from that at 260 cm⁻¹ (92% O) and 1.17 from that at 199 cm⁻¹ (66% Fe and 30% Te). The polar vibrations' mean frequency, weighted by what each adds and taken over inverse squares, is 55 cm⁻¹.", "The lowest optical vibration's kinetic energy is 49% Te, 38% Zn and 13% Fe, and the highest one's 90% O.", "With so narrow a gap the electronic permittivity can be far off.", "Whether it has a gap depends on its magnetic state, since it is a metal in at least one other that was tried.", "For comparison, the crystal was relaxed again and calculated wholly in PBEsol, with a U of 3.5 eV on Fe. Its volume there is the same. Its gap on the k-mesh is then 0.76 eV. That gives a mean electronic permittivity of 10.50 and a static one of 18.9, with the lowest vibration at 28 cm⁻¹. That relaxation, and any run in PBEsol with phonons or Berry phases, count in this record's times, but not in its values.", "A separate calculation in HSE06, on the structure that is given, and free to go on to a finer k-mesh, gave a mean electronic permittivity of 7.93.", "The remaining notes are on the crystal's structure and ground state.", "Without a U, the gap in r²SCAN of a compound with moments on an open d shell can be several times too narrow."]}, "run_times": {"this_property": ["r²SCAN finite-difference Γ-point phonons with their ground state (16 atoms, 100 k-points, spin-polarised): 16 min on 16 vCPUs (Intel Xeon).", "r²SCAN single point with Berry-phase polarisation, 14 runs (16 atoms, 196 k-points, spin-polarised): 60 s to 5.5 min each on 16 vCPUs, summing to 46 min.", "HSE06 single point (16 atoms, 24 k-points, spin-polarised): 68 s on 16 vCPUs (Intel Xeon).", "HSE06 DFPT permittivity and Born charges with their ground state (16 atoms, 24 k-points, spin-polarised): 77 min on 32 vCPUs (Intel Xeon).", "PBEsol+U single point, 9 runs (16 atoms, spin-polarised): from 11 s (18 k-points, light settings) to 54 s (100 k-points) on 4 vCPUs, summing to 4.2 min.", "PBEsol+U search for the lowest filling of the orbitals, 3 runs (16 atoms, 8 k-points, spin-polarised, light settings): 14 to 58 s each on 4 vCPUs, summing to 93 s.", "PBEsol+U single point with band energies, 4 runs (16 atoms, 100 k-points, spin-polarised): from 24 s (bands at 30 k-points) to 57 s (bands at 95 k-points) on 16 vCPUs, summing to 2.6 min.", "PBEsol+U single point with band energies, 6 runs (16 atoms, 100 k-points, spin-polarised): from 31 s to 56 s (both of those: bands at 7 k-points) on 4 vCPUs (Intel Xeon), summing to 4.4 min.", "PBEsol+U DFPT permittivity and Born charges with their ground state (16 atoms, 64 k-points, further k-points of its own for the field's response, spin-polarised): 4.2 min on 16 vCPUs (AMD EPYC).", "PBEsol+U relaxation (16 atoms, 48 k-points, spin-polarised, 6 steps): 16 s on 16 vCPUs (AMD EPYC).", "PBEsol+U DFPT Γ-point phonons, permittivity and Born charges with their ground state (16 atoms, 64 k-points, 240-point k-mesh for the field's response in a reduced basis, spin-polarised): 25 min on 32 vCPUs (AMD EPYC).", "PBEsol+U DFPT Γ-point phonons with their ground state (16 atoms, 252 k-points, spin-polarised): 80 min on 32 vCPUs (AMD EPYC).", "Together these used 116 vCPU-hours."]}}